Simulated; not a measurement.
{"formula": "CsCuAsO4", "space_group": "C2/m", "property": "Bader charges", "method": {"name": "r²SCAN+U (U = 3 eV on Cu), with Bader's analysis of the density", "program": "our DFT code", "known_error": "In our tests on over 100 crystals, our DFT code's and VASP's mean charges of an element differed by 0.01 e in the median, and by about 0.3 e at most, in perchlorates, where our DFT code's match a calculation with all the electrons."}, "notes": ["Sites are numbered by element in the order of the structure's list, and are given only where an element's atoms differ by 0.05 e or more.", "A Bader charge is not an oxidation state: in a salt it's usually smaller, and in an alloy it also counts how the atoms share the space.", "Our own script averages the atoms' charges, and gives any maximum of the density on a bond between two like atoms of a non-metal or metalloid to those atoms.", "The remaining notes are on the crystal's structure and ground state.", "In our tests on ten oxides and oxychlorides of divalent Cu, the gap in r²SCAN with a U missed measured ones by 0.4 eV on average, and was from 1.0 too narrow to 0.4 too wide.", "r²SCAN+U can choose the wrong magnetic order, or give one to a crystal that really has none."], "values": {"mean_charges_e": {"Cs": 0.9, "Cu": 1.22, "As": 2.78, "O": -1.22}, "charges_of_unlike_sites_e": {"O1": -1.25, "O2": -1.19, "O3": -1.22}, "mean_basin_volumes_Å3": {"Cs": 37.3, "Cu": 12.4, "As": 7.6, "O": 16.1}}, "structure": {"cell": {"a": 6.961, "b": 7.192, "c": 10.387, "beta": 106.29}, "sites": [["Cs", "4i", 0.1731, 0, 0.3508], ["Cu", "4e", 0.25, 0.25, 0], ["As", "4i", 0.4101, 0, 0.8077], ["O", "4i", 0.2679, 0, 0.6508], ["O", "4i", 0.2759, 0, 0.9261], ["O", "8j", 0.0524, 0.3038, 0.8362]], "relaxed_in": "r²SCAN+U (U = 3 eV on Cu)", "starting_structure": "a guess, made by putting other elements into another crystal's structure, and relaxing or resizing it with learned potentials"}, "ground_state": {"method": "r²SCAN+U", "program": "our DFT code", "energy_above_hull_meV_per_atom": 0, "magnetic_order": "antiferromagnetic"}, "notes_on_the_results": {"notes": ["The basins leave out 3% of the cell, where the density is under 0.001 electrons per bohr³.", "The remaining notes are on the crystal's structure and ground state.", "The crystal's relaxation began in space group C2/c with 28 atoms in the primitive cell, and ended within 0.03 Å of the higher symmetry of space group C2/m."]}, "run_times": {"this_property": ["Our DFT code, r²SCAN+U single point with Bader charges (28 atoms, 100 k-points, spin-polarised): 2.6 min on 16 vCPUs (Intel Xeon)."]}}